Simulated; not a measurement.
{"formula": "Sr4MnSn3O12", "space_group": "Im-3m", "property": "relaxed structure and formation energy", "method": {"name": "r²SCAN+U (U = 1.7 eV on Mn)", "program": "dft", "known_error": "On oxides and halides with a U in our tests, it missed measured formation enthalpies by 0.03 eV per atom and volumes by 1% on average. Its competing phases and elements may have used one too. Put on one zero, their energies agreed within 0.13 meV per atom in nine of ten, but about one magnetic run in fifty ended in another state."}, "notes": ["A learned potential took the relaxation's first steps, and DFT finished it. No distortion of lower symmetry was looked for, except any that an order of spins or orbitals brings, so the crystal may be unstable against one.", "The values with spin–orbit coupling rest on a further run, with no atom moved and the spins started along c. All the others leave it out.", "The hull is built from a list of measured and predicted phases of these elements, in the same method. Most of those were relaxed by a learned potential and then loosely by DFT, which in a few left the potential's cell as it was.", "The energies of the metals with a U, and of O₂, F₂ and Cl₂, each have a shift that is fitted to measured formation enthalpies.", "A label such as O1 counts that element's sites, in the structure's order.", "The formation energy is relative to fcc Sr (ferromagnetic in r²SCAN, unlike the real metal; the moments lower that metal by about 8 meV per Sr atom), Mn's fitted energy, grey Sn and O₂'s fitted energy.", "Our list of phases has no other structure of this formula, so none was compared.", "In our tests on oxides, the gap in r²SCAN with a U missed measured ones by 0.5 eV on average, and was about as often too wide as too narrow.", "r²SCAN+U can choose the wrong magnetic order, or give one to a crystal that really has none."], "caution": "Some of these results are doubtful; see the notes after them.", "structure": {"cell": {"a": 7.995}, "sites": [["Sr", "8c", 0.25, 0.25, 0.25], ["Mn", "2a", 0, 0, 0], ["Sn", "6b", 0, 0.5, 0.5], ["O", "12d", 0.25, 0, 0.5], ["O", "12e", 0.2412, 0, 0]], "relaxed_in": "r²SCAN+U (U = 1.7 eV on Mn)", "before_relaxation": {"source": "a calculated one from the Alexandria database", "space_group": "Im-3m", "cell": {"a": 8.102}, "sites": [["Sr", "8c", 0.25, 0.25, 0.25], ["Mn", "2a", 0, 0, 0], ["Sn", "6b", 0, 0.5, 0.5], ["O", "12d", 0.25, 0, 0.5], ["O", "12e", 0.2419, 0, 0]]}}, "values": {"formation_energy_eV_per_atom": -2.518, "energy_above_hull_meV_per_atom": 48, "band_gap_eV": 2.13, "density_g_per_cm3": 6.2, "volume_Å3_per_atom": 12.78, "magnetic_order": "antiferromagnetic", "kind_of_order_is_decided_in_this_method": false, "net_moment_μB_per_formula_unit": 0.0, "formation_energy_with_spin_orbit_eV_per_atom": -2.514, "band_gap_with_spin_orbit_eV": 2.13, "dimensions_of_bonding": 3, "is_polar": false, "nearest_neighbours_Å": {"Mn–O": 1.93, "Sn–O": 2.0, "Sr–O": 2.83}, "neighbours": {"Sr": "12 O at 2.83 Å [SrO₁₂ cuboctahedron]", "Mn": "6 O at 1.93 Å [MnO₆ octahedron]", "Sn": "6 O (4 at 2.00 and 2 at 2.07 Å) [SnO₆ octahedron]", "O1": "2 Sn at 2.00 Å (180° apart) and 4 Sr at 2.83 Å", "O2": "1 Mn at 1.93 Å, 1 Sn at 2.07 Å (Mn–O–Sn 180°) and 4 Sr at 2.83 Å"}, "shortest_distances_of_other_pairs_Å": {"Sr–Mn": 3.46, "Sr–Sn": 3.46, "Sr–Sr": 4.0, "Mn–Sn": 4.0, "Sn–Sn": 4.0}, "lowest_mixture_of_other_formulas": [{"formula": "SrSnO3", "space_group": "Pnma", "share_of_atoms": 0.75, "formation_energy_eV_per_atom": -2.571, "structure_is_from": "the Materials Project"}, {"formula": "SrMnO3", "space_group": "C222_1", "share_of_atoms": 0.25, "formation_energy_eV_per_atom": -2.551, "structure_is_from": "the Materials Project"}], "energy_above_that_mixture_meV_per_atom": 48}, "notes_on_the_results": {"notes": ["Through its 12 O, Sr shares faces with 6 Sr, 2 Mn and 6 Sn, and corners with 12 Sr. Through its 6 O, Mn shares faces with 8 Sr, and corners with 6 Sn. Through its 6 O, Sn shares faces with 8 Sr, and corners with 2 Mn and 4 Sn (Sn–O–Sn 180°).", "The magnetic order is undecided, since the lowest states are too close to rank with confidence.", "The gap depends on the order: in r²SCAN+U and on the same k-points, another state, with a net moment of 3.0 μB per formula unit, has a gap that is 0.13 eV narrower.", "Occupations of the d shells' natural orbitals, out of 1 for each spin, with U = 1.7 eV on Mn: Mn, majority 0.99 × 3, 0.48 × 2 and minority 0.31 × 2, 0.13 × 3.", "Whether the band gap is direct is left open, since the calculated cell, of 40 atoms, is nearly 8 copies of a smaller one, whose bands it folds together."]}, "run_times": {"relaxation_and_ground_state": ["The learned potential PET-OMat, first guess at the structure, which DFT may not use (20 atoms): 12 s on 4 vCPUs (AMD EPYC).", "r²SCAN+U single point, 5 runs (spin-polarised): from 11 s (20 atoms, 32 k-points, light settings) to 30 s (40 atoms, 16 k-points, light settings) on 4 vCPUs (AMD EPYC), summing to 92 s.", "r²SCAN+U single point (40 atoms, 108 k-points, spin-polarised): 26 s on 16 vCPUs (AMD EPYC).", "r²SCAN+U relaxation (20 atoms, 32 k-points, spin-polarised, 5 steps): 21 s on 4 vCPUs (AMD EPYC).", "r²SCAN+U single point (20 atoms, 32 k-points, light settings): 10 s on 4 vCPUs (AMD EPYC).", "r²SCAN+U single point with band energies, 4 runs (40 atoms, spin-polarised): from 23 s (16 k-points, bands at 13 k-points) to 70 s (108 k-points, bands at 46 k-points) on 16 vCPUs (AMD EPYC), summing to 3.1 min.", "r²SCAN+U+SOC single point with band energies (40 atoms, 16 k-points, bands at 13 k-points): 5.1 min on 16 vCPUs (AMD EPYC).", "Together these used 2.5 vCPU-hours."]}}